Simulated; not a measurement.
{"material": "amorphous Nb₀.₉Zr₀.₁O₂.₄₅ on 4H-SiC", "family": "amorphous insulators on GaN and silicon carbide", "design": {"channel": "4H-SiC", "host": "Nb", "guest": "Zr", "share": 0.1, "nitrogen": 0}, "what": "one cell of amorphous Nb₀.₉Zr₀.₁O₂.₄₅", "formula": "Nb26Zr3O71", "method": "Quenched from the melt with the learned potential PET-MAD, which also gave the vibrations, and relaxed with its cell in r²SCAN (our DFT code). The gap with vibrations is from one snapshot, so its difference from the gap at rest is noisy. A gap is at Γ. It passes over one filled level for every 20 anions, and up to as many empty ones that are spread over fewer than ten atoms. Our DFT code is version 0.2.0, and VASP is version 6.6.1, in our patched build r10. PET-MAD gives forces in two ways, as the gradient of its energy and by a quicker direct prediction, which needn't agree with it. This cell was quenched with the gradient, and the glasses in the method's own check against measurements with the direct forces. The optical permittivity is from r²SCAN in VASP.", "check_against_measurements": {"summary": "Barriers for holes were compared with 18 photoemission values from three groups, mostly of simple oxides on GaN. A change of insulator within one group's values was 0.63 eV off, against 1.03 eV for predicting no change, but among the metal oxides alone it was hardly better than predicting no change. Barriers for electrons failed the same check (1.6 eV off, no better than no change), and oxynitrides, the interface's own dipole and the other properties are unchecked.", "properties": {"barrier for holes": {"bar": "missed, with an error in a change of 0.63 eV, where 0.5 was allowed and predicting no change gives 1.03", "least_change_taken_as_resolved": "0.65 eV"}}, "failed": {"barrier for electrons": "an error in a change of 1.63 eV, against a bar of 0.50 and 1.60 for predicting no change"}}, "known_limit": "Against 12 measured cases on GaN and SiC, ten of this method's conduction edges were within about 0.8 eV, as often high as low. MgO's was about 3 eV too low, and that of an oxide of Al and Ti 1.5 eV too high. So a change in the barrier for electrons between insulators was no better than predicting none.", "caveats": ["By our own rule, a cell is partly crystallised if its cations' strongest Bragg peak is over half a perfect crystal's. Glassy ones have 0.15 to 0.4 of it, and some lie between.", "The hybrid's gaps of these glasses can miss those of real films by about 2 eV either way. Silica's is 9.9 eV against a measured 8.9 (Afanas'ev and Stesmans, 2000), and MgO's barriers on GaN are 2.3 eV for holes and 0.1 for electrons, against a measured 1.2 and 2.8 (Supardan and colleagues, 2019)."], "quench_ps": 13.8, "partly_crystallised": false, "density_g_cm3": 3.887, "optical_permittivity_zz": 3.967, "gap_ev": {"r2scan": 3.458, "hse06": 4.475, "dielectric_dependent_pbe0": 5.256, "dielectric_dependent_pbe0_with_vibrations": 5.011}, "cations": {"Nb": {"anions_around": 5.346, "median_bond_angstrom": 1.936}, "Zr": {"anions_around": 5.333, "median_bond_angstrom": 2.059}}, "largest_force_left_ev_angstrom": 0.045, "structure_from_learned_potential": {"lattice_angstrom": [[11.826, 0.0, 0.0], [0.0, 11.826, 0.0], [0.0, 0.0, 11.826]], "sites_fractional": [["Nb", 0.3788, 0.5338, 0.9829], ["Nb", 0.7583, 0.6757, 0.6439], ["Nb", 0.1407, 0.4653, 0.7834], ["Zr", 0.4906, 0.0154, 0.2263], ["Zr", 0.2199, 0.5611, 0.4995], ["O", 0.7077, 0.5388, 0.1062], ["O", 0.2932, 0.8531, 0.477], ["Nb", 0.5317, 0.0724, 0.5324], ["O", 0.8668, 0.6619, 0.7688], ["O", 0.0823, 0.7555, 0.0162], ["O", 0.4542, 0.9606, 0.5998], ["O", 0.2154, 0.4715, 0.6455], ["O", 0.644, 0.7015, 0.9453], ["Nb", 0.7178, 0.1607, 0.1291], ["O", 0.2694, 0.5874, 0.1015], ["O", 0.5684, 0.2031, 0.6262], ["O", 0.6754, 0.9989, 0.544], ["O", 0.0026, 0.1203, 0.3144], ["O", 0.0846, 0.6009, 0.8432], ["O", 0.1286, 0.7062, 0.4805], ["O", 0.4301, 0.7844, 0.7241], ["O", 0.172, 0.021, 0.4353], ["Nb", 0.9685, 0.7075, 0.8802], ["O", 0.9989, 0.4453, 0.7029], ["Nb", 0.3094, 0.9301, 0.9693], ["O", 0.7811, 0.3147, 0.7154], ["Nb", 0.9571, 0.2122, 0.1971], ["Nb", 0.6104, 0.4511, 0.195], ["O", 0.8247, 0.8303, 0.6183], ["O", 0.7313, 0.079, 0.7604], ["O", 0.7227, 0.681, 0.4814], ["O", 0.9916, 0.9117, 0.4537], ["O", 0.9223, 0.02, 0.8408], ["O", 0.4561, 0.4829, 0.1766], ["O", 0.8746, 0.1605, 0.0694], ["Zr", 0.7502, 0.5175, 0.4248], ["Nb", 0.6371, 0.7644, 0.325], ["O", 0.6252, 0.6082, 0.3042], ["O", 0.1519, 0.8232, 0.2651], ["O", 0.4355, 0.6686, 0.9331], ["Nb", 0.6645, 0.2134, 0.7503], ["O", 0.3208, 0.3379, 0.0687], ["O", 0.3527, 0.2154, 0.8958], ["O", 0.1384, 0.3398, 0.8833], ["O", 0.4606, 0.9036, 0.9279], ["Nb", 0.3007, 0.418, 0.2317], ["Nb", 0.7763, 0.9615, 0.8833], ["Nb", 0.7572, 0.6842, 0.0485], ["O", 0.8995, 0.6248, 0.0047], ["O", 0.6312, 0.3066, 0.1186], ["Nb", 0.0688, 0.9886, 0.7877], ["O", 0.2169, 0.9216, 0.845], ["O", 0.8387, 0.8242, 0.9485], ["Nb", 0.279, 0.1512, 0.3925], ["O", 0.6523, 0.883, 0.8145], ["O", 0.7968, 0.2039, 0.2554], ["O", 0.8554, 0.3787, 0.465], ["O", 0.0252, 0.8321, 0.797], ["O", 0.6526, 0.4022, 0.3361], ["Nb", 0.4141, 0.7939, 0.5583], ["Nb", 0.8992, 0.3589, 0.6127], ["O", 0.785, 0.521, 0.6034], ["O", 0.4881, 0.1413, 0.0935], ["O", 0.5334, 0.7852, 0.4594], ["O", 0.3322, 0.0515, 0.279], ["O", 0.3026, 0.5145, 0.3595], ["Nb", 0.4608, 0.2635, 0.9939], ["O", 0.7319, 0.7622, 0.1796], ["Nb", 0.8159, 0.9339, 0.4982], ["O", 0.2882, 0.5018, 0.8644], ["O", 0.0992, 0.2152, 0.1002], ["O", 0.2705, 0.0661, 0.0308], ["O", 0.9879, 0.2337, 0.5952], ["O", 0.3554, 0.6484, 0.5565], ["O", 0.5876, 0.2385, 0.8845], ["O", 0.075, 0.4816, 0.4325], ["O", 0.1499, 0.4183, 0.2164], ["O", 0.6595, 0.038, 0.1985], ["O", 0.2905, 0.8261, 0.0857], ["Nb", 0.1708, 0.7179, 0.1322], ["Nb", 0.0343, 0.1065, 0.4855], ["Nb", 0.1937, 0.2149, 0.9747], ["O", 0.0696, 0.6237, 0.2173], ["O", 0.074, 0.0286, 0.639], ["O", 0.3301, 0.2831, 0.3051], ["O", 0.1424, 0.2241, 0.446], ["O", 0.8733, 0.0842, 0.4967], ["O", 0.9438, 0.3672, 0.2206], ["O", 0.6242, 0.6829, 0.7161], ["Nb", 0.1382, 0.8513, 0.4174], ["Nb", 0.5338, 0.7789, 0.8419], ["O", 0.7135, 0.0461, 0.9905], ["Nb", 0.012, 0.4961, 0.2929], ["O", 0.8709, 0.5651, 0.323], ["O", 0.3762, 0.1545, 0.5087], ["O", 0.7562, 0.8721, 0.3681], ["O", 0.5365, 0.0743, 0.3757], ["O", 0.1205, 0.12, 0.873], ["O", 0.4956, 0.4271, 0.9649], ["O", 0.5267, 0.8483, 0.2467]]}, "structure_after_r2scan": {"lattice_angstrom": [[11.863, 0.338, 0.191], [0.338, 12.064, 0.236], [0.191, 0.236, 11.435]], "sites_fractional": [["Nb", 0.3834, 0.5331, 0.9842], ["Nb", 0.7708, 0.6774, 0.6409], ["Nb", 0.1532, 0.4568, 0.7831], ["Zr", 0.5013, 0.0275, 0.2321], ["Zr", 0.2178, 0.5733, 0.5005], ["O", 0.7139, 0.5318, 0.11], ["O", 0.2787, 0.8629, 0.502], ["Nb", 0.5094, 0.0733, 0.5553], ["O", 0.8714, 0.6569, 0.7685], ["O", 0.0753, 0.7456, 0.0175], ["O", 0.4459, 0.9557, 0.621], ["O", 0.2294, 0.4658, 0.6417], ["O", 0.6485, 0.6986, 0.9548], ["Nb", 0.7003, 0.1711, 0.1147], ["O", 0.2624, 0.5783, 0.1058], ["O", 0.5562, 0.1933, 0.6545], ["O", 0.6635, 0.0039, 0.5581], ["O", 0.9802, 0.1246, 0.2997], ["O", 0.0839, 0.5907, 0.834], ["O", 0.1232, 0.7182, 0.4974], ["O", 0.431, 0.7721, 0.7347], ["O", 0.165, 0.0254, 0.4177], ["Nb", 0.9741, 0.7003, 0.8799], ["O", 0.0098, 0.4256, 0.7044], ["Nb", 0.3096, 0.9082, 0.9632], ["O", 0.7802, 0.3132, 0.6878], ["Nb", 0.936, 0.2224, 0.1777], ["Nb", 0.6074, 0.4582, 0.2011], ["O", 0.8239, 0.8283, 0.6132], ["O", 0.7492, 0.0787, 0.7636], ["O", 0.729, 0.6875, 0.4733], ["O", 0.9836, 0.921, 0.4449], ["O", 0.93, 0.0014, 0.8598], ["O", 0.458, 0.5037, 0.1714], ["O", 0.8549, 0.1753, 0.046], ["Zr", 0.753, 0.5269, 0.4163], ["Nb", 0.6382, 0.7705, 0.3295], ["O", 0.6212, 0.6184, 0.3065], ["O", 0.1527, 0.8147, 0.2701], ["O", 0.4409, 0.6637, 0.9363], ["Nb", 0.6759, 0.2122, 0.7513], ["O", 0.3484, 0.3545, 0.0858], ["O", 0.3575, 0.2189, 0.9103], ["O", 0.1536, 0.3268, 0.8771], ["O", 0.4646, 0.893, 0.9301], ["Nb", 0.3025, 0.427, 0.2398], ["Nb", 0.777, 0.9524, 0.8872], ["Nb", 0.7669, 0.6754, 0.0564], ["O", 0.9081, 0.6112, 0.0099], ["O", 0.6064, 0.3206, 0.1226], ["Nb", 0.0677, 0.9725, 0.7797], ["O", 0.2165, 0.9072, 0.836], ["O", 0.8405, 0.8092, 0.9496], ["Nb", 0.2745, 0.1572, 0.391], ["O", 0.6582, 0.8806, 0.8144], ["O", 0.7809, 0.2363, 0.2341], ["O", 0.8875, 0.3993, 0.4375], ["O", 0.0274, 0.82, 0.7842], ["O", 0.6511, 0.4124, 0.3494], ["Nb", 0.4053, 0.7921, 0.569], ["Nb", 0.9112, 0.3677, 0.6026], ["O", 0.8027, 0.5237, 0.5948], ["O", 0.5143, 0.1448, 0.0918], ["O", 0.5262, 0.7909, 0.4622], ["O", 0.3368, 0.0729, 0.2664], ["O", 0.3027, 0.5346, 0.3551], ["Nb", 0.4662, 0.2753, 0.9963], ["O", 0.745, 0.7578, 0.1857], ["Nb", 0.8013, 0.9451, 0.499], ["O", 0.2851, 0.5037, 0.8704], ["O", 0.0894, 0.2023, 0.0819], ["O", 0.2733, 0.0461, 0.02], ["O", 0.983, 0.2329, 0.5769], ["O", 0.3526, 0.6523, 0.5575], ["O", 0.6176, 0.2374, 0.901], ["O", 0.0767, 0.4917, 0.451], ["O", 0.1526, 0.4154, 0.235], ["O", 0.6713, 0.0617, 0.2209], ["O", 0.2832, 0.8062, 0.0809], ["Nb", 0.1603, 0.7053, 0.1416], ["Nb", 0.0209, 0.107, 0.4659], ["Nb", 0.1898, 0.1865, 0.9579], ["O", 0.068, 0.615, 0.2345], ["O", 0.0609, 0.0207, 0.6282], ["O", 0.3382, 0.2967, 0.3275], ["O", 0.1288, 0.2248, 0.4172], ["O", 0.861, 0.089, 0.4954], ["O", 0.9529, 0.3699, 0.206], ["O", 0.6348, 0.6841, 0.7155], ["Nb", 0.1321, 0.8587, 0.4223], ["Nb", 0.5461, 0.7737, 0.8447], ["O", 0.711, 0.027, 0.0031], ["Nb", 0.0055, 0.4813, 0.31], ["O", 0.8684, 0.5716, 0.3013], ["O", 0.3508, 0.1469, 0.5279], ["O", 0.7458, 0.8835, 0.3699], ["O", 0.5217, 0.0737, 0.3935], ["O", 0.1221, 0.1081, 0.851], ["O", 0.4983, 0.4262, 0.9385], ["O", 0.5362, 0.8632, 0.2405]]}, "run_times": ["r²SCAN and HSE06 on the channel's crystal in our DFT code (8 atoms): 8 s on 16 vCPUs (Intel Xeon).", "melt and quench of the insulator on the channel with PET-MAD, 10 runs (273 atoms): 690 to 1,683 s each on 16 vCPUs (AMD EPYC, Intel Xeon).", "r²SCAN relaxation of the stack in our DFT code, 10 runs (369 atoms): 214 to 602 s each on 16 vCPUs (AMD EPYC, Intel Xeon).", "melt, quench and vibrations of the glass with PET-MAD, on its energy's gradient, 6 runs (100 atoms): 3,254 to 3,373 s each on 4 vCPUs (AMD EPYC).", "r²SCAN relaxation of the glass in our DFT code, 6 runs (100 atoms): 130 to 1,316 s each on 16 vCPUs (AMD EPYC, Intel Xeon).", "levels of the glass in our DFT code, once with HSE06 and twice with dielectric-dependent PBE0, 6 runs (100 atoms): 239 to 862 s each on 16 vCPUs (AMD EPYC, Intel Xeon)."]}